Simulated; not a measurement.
{"formula": "ZnBeTe2", "space_group": "P-4m2", "property": "band gap", "method": {"name": "HSE06, without phonons or spin–orbit coupling, but for the values that name the coupling", "program": "dft", "known_error": "In our tests on 150 semiconductors to which it gave 1 to 4 eV, HSE06 missed the measured gap by 0.3 eV on average, and was up to about 1 eV too narrow in ionic ones."}, "notes": ["The change that spin–orbit coupling makes to the gap is from HSE06 made self-consistent with it.", "In our tests on 16 gaps under 4 eV, HSE06 with the coupling was 0.2 eV narrower than measured on average, and it can be 1 eV narrower in an ionic crystal."], "values": {"band_gap_eV": 2.53, "gap_type": "indirect", "valence_top_at": "Γ", "conduction_bottom_at": "M", "least_direct_gap_eV": 2.79, "least_direct_gap_at": "Γ", "band_gap_with_spin_orbit_eV": 2.22, "least_direct_gap_with_spin_orbit_eV": 2.48}, "structure": {"cell": {"a": 4.132, "c": 5.899}, "sites": [["Zn", "1a", 0, 0, 0], ["Be", "1c", 0.5, 0.5, 0.5], ["Te", "2g", 0, 0.5, 0.2703]], "relaxed_in": "r²SCAN+rVV10", "starting_structure": "a calculated one, made by putting other elements into a structure from the Materials Project or the Crystallography Open Database and relaxing it with the learned potential PET-OMat"}, "ground_state": {"method": "r²SCAN+rVV10", "program": "dft", "energy_above_hull_meV_per_atom": 18, "band_gap_eV": 2.02, "band_gap_with_spin_orbit_eV": 1.74, "magnetic_order": "none"}, "run_times": {"this_property": ["HSE06 single point with band energies (4 atoms, 108 k-points, bands at 4 k-points): 10 s on 16 vCPUs (AMD EPYC).", "HSE06 single point (4 atoms, 32 k-points): 4 s on 16 vCPUs (AMD EPYC).", "HSE06+SOC single point (4 atoms, 32 k-points): 15 s on 16 vCPUs (AMD EPYC).", "Together these used 7.7 vCPU-minutes."]}}